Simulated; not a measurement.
{"formula": "BiVO4", "space_group": "I4_1/amd", "property": "the elastic constants, and the bulk, shear and Young's moduli", "method": {"name": "small strains, starting from the crystal as relaxed in LDA", "program": "our DFT code", "run_in": "LDA", "as_run": ["Our DFT code strained the relaxed crystal, in LDA."], "in_general": "The cell is strained slightly along each independent direction, its atoms are relaxed, and the elastic constants are read from the stresses, in the ground state's own method and magnetic order. The moduli are Hill's means for a dense polycrystal at 0 K. They say how a perfect crystal gives at first, and nothing of when it yields or breaks. Our DFT code, VASP or ABINIT gives the forces and stresses, and our own scripts fit the constants to them. Outside our DFT code they also relax the atoms, and they correct VASP's stress for its cutoff."}, "notes": ["Our DFT code strained the relaxed crystal, in LDA."], "caution": "Some of these results are doubtful; see the notes after them.", "values": {"bulk_modulus_in_GPa": 133, "shear_modulus_in_GPa": 38, "Young's_modulus_in_GPa": 103}, "structure": {"origin_choice": 2, "cell": {"a": 7.222, "c": 6.362}, "sites": [["Bi", "4a", 0, 0.75, 0.125], ["V", "4b", 0, 0.25, 0.375], ["O", "16h", 0, 0.0683, 0.2046]], "relaxed_in": "LDA", "starting_structure": "a measured one from the Crystallography Open Database"}, "notes_on_the_results": {"notes": ["Elastic constants in GPa (atoms relaxed under strains of about 1%, x along a and y in the plane of a and b): C₁₁ = 221, C₁₂ = 50.8, C₁₃ = 95.7, C₃₃ = 304, C₄₄ = 36.2, C₆₆ = 8.7.", "A polycrystal, by Hill's mean: bulk modulus 133 GPa, shear modulus 37.7 GPa, Young's modulus 103 GPa, Poisson's ratio 0.37. The crystal is so anisotropic that the mean is only a rough guide, since Reuss's and Voigt's bounds put the shear modulus between 25.6 and 49.8 GPa."]}, "run_times": {"this_calculation": ["Our DFT code, LDA relaxation in a fixed cell for the elastic constants, 2 runs (12 atoms, 5×5×5 k-mesh, 6 steps): 15 to 33 s each on 16 vCPUs.", "Our DFT code, LDA relaxation in a fixed cell for the elastic constants, 2 runs (12 atoms, 5×5×5 k-mesh, 4 steps): 13 to 21 s each on 4 vCPUs.", "Together these used 15 vCPU-minutes."]}}